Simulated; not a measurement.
{"formula": "Cs2NaCo(CN)6", "space_group": "P2_1/c", "property": "lattice thermal conductivity", "of": {"temperature_K": 300}, "method": {"name": "the phonons' Boltzmann equation with three-phonon, four-phonon and isotope scattering, and wave-like tunnelling between branches, on forces from r²SCAN", "program": "The DFT code, phono3py 4.13 and FourPhonon 1.3, with our own scripts for the force constants", "known_error": "In our tests near 300 K, some in PBEsol, crystals that were too anharmonic for this method or had imaginary modes came out at 0.3 to 4 times the measured value."}, "notes": ["The crystal is taken as perfectly ordered, and any mixing of its elements on one kind of site, as in a solid solution, would usually lower the conductivity, and greatly if their masses differ widely.", "Wavevectors q are in the reciprocal axes of the conventional cell.", "The remaining notes are on the crystal's structure and ground state.", "The gap in r²SCAN is typically 20 to 30% too narrow, by our tests.", "r²SCAN puts the magnetic metals Cr, Fe and Co too low in energy beside many of their compounds, so this crystal's energy above the hull may be too high."], "caution": "Some of these results are doubtful; see the notes after them.", "values": {"conductivity_W_per_m_K": null}, "structure": {"cell": {"a": 7.474, "b": 7.702, "c": 13.078, "beta": 124.71}, "sites": [["Cs", "4e", 0.2366, 0.0492, 0.75], ["Na", "2a", 0, 0, 0], ["Co", "2d", 0.5, 0, 0.5], ["C", "4e", 0.2778, 0.1418, 0.479], ["C", "4e", 0.3338, 0.6976, 0.9757], ["C", "4e", 0.3737, 0.0084, 0.3288], ["N", "4e", 0.1388, 0.2295, 0.465], ["N", "4e", 0.2299, 0.6796, 0.4593], ["N", "4e", 0.2956, 0.0158, 0.2225]], "relaxed_in": "r²SCAN", "starting_structure": "a calculated one from the Materials Project"}, "ground_state": {"method": "r²SCAN", "program": "dft", "energy_above_hull_meV_per_atom": 27, "magnetic_order": "none"}, "notes_on_the_results": {"notes": ["The conductivity isn't settled, since the calculation gives its phonons a mean width of 31.1% of their frequencies, counting none as over 100%, which is too wide for the method, whose limit is 8%. That width may be the method's error, since the crystal has stiff bonds, with phonons up to 2211 cm⁻¹, and where such bonds swing, as in a molecular ion, this method can overstate four-phonon scattering. Without four-phonon scattering, whose calculated rates are unsure once they are so high, the mean width would be 6.0%. The fitted force constants give no imaginary phonon.", "The solution itself came to 0.65 W/(m K), as a mean over directions. That and the figures below may be far off, and count as no values. In our tests, crystals that were too anharmonic mostly came out at 0.4 to 0.9 times their measured conductivities, but CuI at 4 times. The force constants were fitted to the forces in 70 randomly displaced supercells, with Born charges found by perturbation theory with r²SCAN.", "By direction, the solution came to 0.63 W/(m K) along a, 0.65 along b and 0.64 along c, and its principal values are 0.63, 0.65 and 0.66. The lowest lies 17° from a.", "The heat capacity is 1.58 MJ/(m³ K). In displacements as large as classical thermal motion's, the cubic forces are 17% of the harmonic ones. The strongest bonds set that figure, which says little of a loosely held atom. Over all the modes, most of which carry little heat, the phonons' widths are on average 31.1% of their frequencies, and would be 6.0% without four-phonon scattering. Four-phonon collisions make 53% of the scattering of those that carry the heat.", "Half of the heat is carried by phonons below 24 cm⁻¹, and nine tenths below 99, in a spectrum that reaches 2211 and whose widest gap runs from 585 to 2175. Half is carried by free paths of over 5.5 nm, in modes that hold 0.44% of the heat capacity. Half is carried by phonons that are faster than 1.5 km/s, and half by those that live longer than 3.2 ps. These medians follow whichever modes still carry the heat, so more scattering can raise them.", "By frequency, in steps of 20 cm⁻¹ from zero, the shares of the heat are 32, 47, 2, 6, 4, 2, 1, 1 and 1%, with 5% above 180. By branch, counted from the lowest at each wavevector, the first 6 carry 30, 25, 18, 2, 3 and 1%, and the other 90 together 22%.", "These are the 8 modes with the largest shares of the heat on this mesh of 147 wavevectors, each with its number of equivalent wavevectors, its frequency, speed and lifetime, and their joint share: branch 3 at q = (1/7, 0, 0), ×2, 24 cm⁻¹, 2.8 km/s, 6.0 ps, 6.6%; branch 3 at q = (0, 1/7, 0), ×2, 20 cm⁻¹, 2.9 km/s, 5.2 ps, 4.5%; branch 2 at q = (0, 1/7, 0), ×2, 14 cm⁻¹, 2.1 km/s, 9.5 ps, 4.1%; branch 1 at q = (0, 1/7, 0), ×2, 11 cm⁻¹, 1.7 km/s, 12 ps, 3.7%; branch 3 at q = (1/7, 0, −1/3), ×2, 27 cm⁻¹, 2.5 km/s, 3.2 ps, 3.3%; branch 1 at q = (1/7, 1/7, 0), ×4, 14 cm⁻¹, 1.3 km/s, 8.2 ps, 3.1%; branch 1 at q = (1/7, 0, −1/3), ×2, 15 cm⁻¹, 1.7 km/s, 6.8 ps, 3.0%; branch 1 at q = (1/7, 1/7, −1/3), ×4, 15 cm⁻¹, 1.3 km/s, 6.5 ps, 2.8%. The modes nearest Γ also stand for the longer waves that the mesh misses, so their shares, and those of the lowest frequencies, depend on the mesh. The four-phonon rates are sampled at random, so the lifetime and share of a mode that is scattered mostly that way can be far off.", "It would be 26% higher without four-phonon scattering, the same with one isotope of each element, and the same by relaxation times, which treat every collision as resisting the flow. Tunnelling between modes gives 81% of it, or 0.52 W/(m K), which is left out of the shares of the heat above. Our own correction for the longest sound waves, which phono3py's mesh samples poorly, gives 4% of the conductivity. In grains of 100 nm, whose walls scatter every phonon, it is 0.64 W/(m K), or 98% as much. That includes 0.52 W/(m K) of tunnelling, which was calculated again with the walls' scattering added to the modes' widths. Of the heat in those grains, tunnelling aside, half is carried below 24 cm⁻¹ and nine tenths below 106, and the lowest three branches carry 71%. With tunnelling, the conductivity within such a grain is 0.62 W/(m K) along a, 0.63 along b and 0.63 along c. Tunnelling isn't calculated again for the mean values without four-phonon scattering and with one isotope of each element, but is held at 0.52 W/(m K).", "By the fitted force constants, the lowest optical mode at Γ is 33 cm⁻¹, with 81% of its kinetic energy on Cs; and the lowest mode of the waves that double the cell, at q = (0, 0, 1/2), is 21 cm⁻¹, moving the atoms mostly along a, with 61% of its kinetic energy on Cs, 14% on N and 12% on C. Under 40 cm⁻¹ the fit can be off by tens of cm⁻¹, and can hide a weak instability. A mode can be low because its atoms are heavy, so these shares needn't show which atom is held most loosely.", "At 300 K its phonons are strongly damped. Heat then also shifts their frequencies, which is left out, and can change the value by a third or more. The widths and the four-phonon share may be too high, and the conductivity too low, since the crystal has stiff bonds, with phonons up to 2211 cm⁻¹, and where such bonds swing, as in a molecular ion, this method can overstate four-phonon scattering.", "A separate calculation of its harmonic spectrum, by frozen waves, found no imaginary mode at its own wavevectors."]}, "run_times": {"this_property": ["Drawing of randomly displaced supercells: 4 s on 4 vCPUs (AMD EPYC).", "r²SCAN single point, 74 runs: from 7 s (128 atoms, 1 k-point) to 54 s (160 atoms, 4 k-points) on 16 vCPUs, summing to 25 min.", "r²SCAN DFPT permittivity and Born charges with their ground state (32 atoms, 18 k-points, further k-points of its own for the field's response): 30 s on 16 vCPUs (Intel Xeon).", "phono3py and FourPhonon, phonon Boltzmann transport with three-phonon scattering and randomly sampled four-phonon processes, after a fit of force constants to given forces (32 atoms, 147 three-phonon q-points): 8.3 min on 16 vCPUs (AMD EPYC).", "Together these used 9.1 vCPU-hours."]}}